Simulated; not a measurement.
{"formula": "C13H16N4O2", "space_group": "P2_12_12", "property": "effective masses", "method": {"name": "r²SCAN+rVV10 without spin–orbit coupling or phonons, as the bare bands' conductivity masses, averaged over each edge's carriers at 300 K", "program": "The DFT code and BoltzTraP2 26.3.1"}, "notes": ["A carrier's mass is the harmonic mean over directions.", "The distance to the next band is the least at one k-point, among the states within 0.1 eV of the edge.", "A density-of-states mass gives the effective density of states at 300 K, and can lie under the conductivity mass where a band isn't parabolic.", "Values are capped at 50 mₑ. A heavier mass is only rough, and the interpolation's noise can make it far too light.", "Coordinates of k are in the reciprocal axes of the conventional cell.", "The remaining notes are on the crystal's structure and ground state.", "In a crystal of molecules, the gap in r²SCAN+rVV10 was typically 35 to 45% narrower than by G₀W₀ in our tests."], "caution": "Some of these results are doubtful; see the notes after them.", "values": {"electron_mass_mₑ": 4.6, "electron_masses_by_direction_mₑ": {"along c": 2.9, "along b": 3.5, "along a": 44}, "electron_density_of_states_mass_mₑ": 7.0, "effective_density_of_conduction_states_at_300_K_per_cm3": 4.7e+20, "conduction_bottom_at": "zone-boundary point k = (0.5, 0, 0)", "distance_to_the_next_conduction_band_eV": 0.0, "hole_mass_mₑ": 27, "hole_masses_by_direction_mₑ": {"along a": 12, "along b": "over 50", "along c": "over 50"}, "hole_density_of_states_mass_mₑ": 20, "effective_density_of_valence_states_at_300_K_per_cm3": 2.2e+21, "valence_top_at": "zone-boundary point k = (0.5, 0, 0)", "distance_to_the_next_valence_band_eV": 0.0}, "structure": {"cell": {"a": 10.262, "b": 13.089, "c": 4.507}, "sites": [["C", "2a", 0, 0, 0.0049], ["C", "4c", 0.0859, 0.6696, 0.1741], ["C", "4c", 0.0978, 0.7655, 0.047], ["C", "4c", 0.2021, 0.8274, 0.1273], ["C", "4c", 0.2089, 0.2881, 0.6686], ["C", "4c", 0.2196, 0.933, -0.0021], ["C", "4c", 0.2293, 0.1914, 0.5508], ["H", "4c", 0.0071, 0.6191, 0.1079], ["H", "4c", 0.0264, 0.7915, 0.8868], ["H", "4c", 0.0627, 0.5359, 0.5736], ["H", "4c", 0.1, 0.9715, 0.6227], ["H", "4c", 0.1248, 0.3331, 0.6025], ["H", "4c", 0.1616, 0.1597, 0.3897], ["H", "4c", 0.2003, 0.4327, 0.1618], ["H", "4c", 0.2497, 0.9855, 0.1738], ["O", "2a", 0, 0, 0.2819], ["O", "2b", 0, 0.5, 0.6998], ["N", "4c", 0.1062, 0.9716, 0.8477], ["N", "4c", 0.1693, 0.6324, 0.3749]], "relaxed_in": "r²SCAN+rVV10", "starting_structure": "a measured one from the Crystallography Open Database"}, "ground_state": {"method": "r²SCAN+rVV10", "program": "dft", "energy_above_hull_meV_per_atom": 162, "magnetic_order": "none"}, "notes_on_the_results": {"notes": ["Holes, whose edge lies at the zone-boundary point k = (0.5, 0, 0): 12.3 mₑ along a, 51 along b and 110 along c, with a harmonic mean of 27.3. Their density-of-states mass, with all bands and valleys, is 19.6 mₑ. Two bands meet at the edge, to within 5 meV.", "HSE06 puts the conduction bottom near k = (0.33, 0, 0), so the electrons' masses may differ from these.", "HSE06 puts the valence top near k = (0.33, 0, 0), so the holes' masses may differ from these.", "The remaining notes are on the crystal's structure and ground state.", "Its volume ends 5% smaller than in the measured structure from which it began. The calculation leaves out thermal and zero-point expansion."], "on_the_method": {"known_error": "We have no test on crystals of molecules or on bands as narrow as its electrons' and holes', whose masses depend strongly on the functional, and whose real carriers often hop as small polarons."}}, "run_times": {"this_property": ["r²SCAN+rVV10 single point with band energies, 6 runs (70 atoms, 16 k-points): from 12 s (bands at 1 k-point) to 2.4 min (bands at 320 k-points) on 16 vCPUs (Intel Xeon), summing to 8.1 min.", "BoltzTraP2, band interpolation and Boltzmann transport (70 atoms, 7 bands, 263 irreducible k-points): 3 s on 4 vCPUs (Intel Xeon).", "Together these used 2.2 vCPU-hours."]}}